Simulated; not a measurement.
{"formula": "AgBiP2Se6", "space_group": "R-3", "property": "band gap under pressure", "method": {"name": "r²SCAN+rVV10, from cells of slightly less and more volume with the shape and atoms relaxed, at 0 K", "program": "dft", "known_error": "In our tests of r²SCAN on nine mostly stiff crystals without moments, the gap's dE/d ln V was on average 1.0 eV from the measured one and its dE/dP 7 meV per GPa, though a soft crystal's error per GPa can be many times that."}, "notes": ["Its molecules, chains or layers are only weakly bound to one another, so the modulus, and any slope per GPa, is rough.", "The slopes leave out spin–orbit coupling, which can change them.", "The remaining notes are on the crystal's structure and ground state.", "r²SCAN+rVV10 puts Cu's and Ag's filled d levels too high, so such a compound's gap is typically 0.6 to 1.1 eV too narrow, and can close.", "With spin–orbit coupling a gap in r²SCAN+rVV10 is usually too narrow, so it needn't be nearer the real one than the gap without."], "caution": "Some of these results are doubtful; see the notes after them.", "values": {"gap_slope_with_pressure_meV_per_GPa": -34.6, "gap_slope_with_log_volume_eV": 0.8, "least_direct_gap_slope_with_log_volume_eV": 1.55, "hydrostatic_bulk_modulus_GPa": 23.2}, "structure": {"cell": {"a": 6.665, "c": 40.044}, "sites": [["Ag", "6c", 0, 0, 0.0932], ["Bi", "6c", 0, 0, 0.4125], ["P", "6c", 0, 0, 0.2223], ["P", "6c", 0, 0, 0.2789], ["Se", "18f", 0.0009, 0.3746, 0.6274], ["Se", "18f", 0.0113, 0.6475, 0.8716]], "relaxed_in": "r²SCAN+rVV10", "starting_structure": "a measured one from the Crystallography Open Database"}, "ground_state": {"method": "r²SCAN+rVV10", "program": "dft", "energy_above_hull_meV_per_atom": 0, "band_gap_eV": 1.64, "band_gap_with_spin_orbit_eV": 1.28, "magnetic_order": "none"}, "notes_on_the_results": {"notes": ["With 2% less and more volume (steps of 0.02 in ln V), and the shape and atoms relaxed, the pressure changes by +0.51 and −0.41 GPa, which is a bulk modulus of 23.2 GPa. Each 1% of volume changes a by 0.15% and c by 0.71%.", "The r²SCAN+rVV10 gap changes by −17 meV when squeezed and by +15 meV when stretched, so dE/d ln V is 0.80 eV and dE/dP is −34.6 meV per GPa.", "The least direct gap changes by −32 meV when squeezed and by +30 meV when stretched, so its dE/d ln V is 1.55 eV and its dE/dP is −66.8 meV per GPa.", "A slope of under 1 eV in the volume is within the method's error, so even its sign is unsure.", "The remaining notes are on the crystal's structure and ground state.", "The ground state's band edges weren't searched for again with spin–orbit coupling, so its gap with that may be too wide."]}, "run_times": {"this_property": ["r²SCAN+rVV10 relaxation in a fixed cell, 5 runs (20 atoms, 98 k-points): from 10 s (1 step) to 92 s (6 steps) on 16 vCPUs, summing to 3.3 min.", "r²SCAN+rVV10 single point with band energies, 3 runs (20 atoms, 25 k-points): from 11 s (bands at 34 k-points) to 14 s (bands at 35 k-points) on 16 vCPUs (AMD EPYC), summing to 39 s.", "Together these used 63 vCPU-minutes."]}}